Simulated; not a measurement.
{"formula": "Mn2Pt5Cu", "space_group": "I4/mmm", "property": "relaxed structure and formation energy", "method": {"name": "r²SCAN", "program": "our DFT code", "known_error": "On magnetic metals in our tests, it missed measured formation enthalpies by 0.08 eV per atom and volumes by 2% on average. Its competing phases and elements may have used any of our builds. Put on one zero, their energies agreed within 0.13 meV per atom in nine of ten, but about one magnetic run in fifty ended in another state."}, "notes": ["A learned potential took the relaxation's first steps, and DFT finished it. No distortion of lower symmetry was looked for, except any that an order of spins or orbitals brings, so the crystal may be unstable against one.", "The values with spin–orbit coupling rest on a further run, with no atom moved and the spins started along c. All the others leave it out. In our tests on six compounds, our DFT code and VASP differed by 0.01 eV per atom on average in the coupling's effect on the formation energy.", "The hull is built from a list of measured and predicted phases of these elements, in the same method. Most of those were relaxed by a learned potential and then loosely by DFT, which in a few left the potential's cell as it was.", "In our tests the cohesive energies of 22 transition metals missed by 0.4 eV per atom on average, and a compound carries its elements' errors in proportion.", "The states at the Fermi level are averaged over about 0.1 eV.", "A label such as Pt1 counts that element's sites, in the structure's order.", "The formation energy is relative to antiferromagnetic δ-Mn (lower in r²SCAN than its usual form), fcc Pt and fcc Cu.", "Our list of phases has no other structure of this formula, so none was compared.", "r²SCAN can give a metal moments that are too large, or that the real one lacks, and can choose the wrong order."], "values": {"formation_energy_eV_per_atom": -0.503, "energy_above_hull_meV_per_atom": 0, "cohesive_energy_eV_per_atom": 5.35, "band_gap_eV": 0.0, "states_at_fermi_level_per_eV_per_atom": 0.46, "unenhanced_sommerfeld_coefficient_mJ_per_K2_per_mol_of_atoms": 1.09, "density_g_per_cm3": 16.38, "volume_Å3_per_atom": 14.56, "magnetic_order": "ferromagnetic", "kind_of_order_is_decided_in_this_method": true, "net_moment_μB_per_formula_unit": 8.68, "formation_energy_with_spin_orbit_eV_per_atom": -0.484, "band_gap_with_spin_orbit_eV": 0.0, "states_at_fermi_level_with_spin_orbit_per_eV_per_atom": 0.48, "dimensions_of_bonding": 3, "is_polar": false, "nearest_neighbours_Å": {"Mn–Pt": 2.73, "Pt–Cu": 2.73, "Pt–Pt": 2.73}, "neighbours": {"Mn": "10 Pt (8 at 2.73 and 2 at 2.76 Å) and 2 Cu at 2.76 Å [cuboctahedron]", "Pt1": "8 Pt at 2.73 Å and 4 Mn at 2.76 Å [cuboctahedron]", "Pt2": "4 Mn at 2.73 Å, 6 Pt (2 at 2.73 and 4 at 2.76 Å) and 2 Cu at 2.73 Å [cuboctahedron]", "Cu": "8 Pt at 2.73 Å and 4 Mn at 2.76 Å [cuboctahedron]"}, "shortest_distances_of_other_pairs_Å": {"Mn–Mn": 3.82}, "lowest_mixture_of_other_formulas": [{"formula": "MnPt3", "space_group": "Pm-3m", "share_of_atoms": 0.5, "formation_energy_eV_per_atom": -0.515, "structure_is_from": "the Materials Project"}, {"formula": "MnPt2Cu", "space_group": "P4/mmm", "share_of_atoms": 0.5, "formation_energy_eV_per_atom": -0.491, "structure_is_from": "OQMD"}], "energy_above_that_mixture_meV_per_atom": 0}, "structure": {"cell": {"a": 5.523, "c": 7.634}, "sites": [["Mn", "4c", 0, 0.5, 0], ["Pt", "2a", 0, 0, 0], ["Pt", "8f", 0.25, 0.25, 0.25], ["Cu", "2b", 0, 0, 0.5]], "relaxed_in": "r²SCAN", "before_relaxation": {"source": "a guess, made by putting other elements into another crystal's structure, and relaxing or resizing it with learned potentials", "space_group": "I4/mmm", "cell": {"a": 5.548, "c": 7.592}, "sites": [["Mn", "4c", 0, 0.5, 0], ["Pt", "2a", 0, 0, 0], ["Pt", "8f", 0.25, 0.25, 0.25], ["Cu", "2b", 0, 0, 0.5]]}}, "notes_on_the_results": {"notes": ["The relaxed crystal is itself among the listed phases, one built by analogy with a form of Mn₂Pd₅Cu."]}, "run_times": {"relaxation_and_ground_state": ["The learned potential PET-OMat, first guess at the structure, which DFT may not use (8 atoms): 9 s on 4 vCPUs (AMD EPYC).", "Our DFT code, r²SCAN single point, 8 runs (spin-polarised): from 9 s (8 atoms, 75 k-points) to 34 s (16 atoms, 192 k-points, light settings) on 4 vCPUs (AMD EPYC), summing to 3.0 min.", "Our DFT code, r²SCAN single point, 5 runs (spin-polarised): from 13 s (16 atoms, 192 k-points, light settings) to 51 s (32 atoms, 96 k-points, light settings) on 16 vCPUs (AMD EPYC), summing to 2.2 min.", "Our DFT code, r²SCAN relaxation, 5 runs (spin-polarised): from 10 s (8 atoms, 7×7×7 k-mesh, 5 steps) to 35 s (16 atoms, 500 k-points, 4 steps) on 16 vCPUs, summing to 2.1 min.", "Our DFT code, r²SCAN single point with band energies (8 atoms, 10×10×10 k-mesh, bands at 163 k-points, spin-polarised): 20 s on 16 vCPUs (AMD EPYC).", "Our DFT code, r²SCAN single point with density of states (8 atoms, 6×6×6 k-mesh, 12×12×12 k-mesh for the density of states, spin-polarised): 15 s on 16 vCPUs (AMD EPYC).", "Our DFT code, r²SCAN+SOC single point with density of states (8 atoms, 6×6×6 k-mesh, 12×12×12 k-mesh for the density of states): 30 s on 16 vCPUs (AMD EPYC).", "Together these used 99 vCPU-minutes."]}}